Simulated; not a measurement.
{"formula": "CaAlIrO6", "space_group": "P-31c", "property": "relaxed structure and formation energy", "method": {"name": "r²SCAN", "program": "Our DFT code, and our DFT code for spin–orbit coupling, in r²SCAN's locally collinear form", "known_error": "On oxides and halides in our tests, it missed measured formation enthalpies by 0.07 eV per atom and volumes by 1% on average. Its competing phases and elements may have used any of our builds. Put on one zero, their energies agreed within 0.13 meV per atom in nine of ten, but about one magnetic run in fifty ended in another state."}, "notes": ["A learned potential took the relaxation's first steps, and DFT finished it. No distortion of lower symmetry was looked for, except any that an order of spins or orbitals brings, so the crystal may be unstable against one.", "The values with spin–orbit coupling rest on a further run, with no atom moved and the spins started along c. All the others leave it out. In our tests on six compounds, our DFT code and VASP differed by 0.01 eV per atom on average in the coupling's effect on the formation energy.", "The hull is built from a list of measured and predicted phases of these elements, in the same method. Most of those were relaxed by a learned potential and then loosely by DFT, which in a few left the potential's cell as it was.", "In our tests the cohesive energies of 22 transition metals missed by 0.4 eV per atom on average, and a compound carries its elements' errors in proportion.", "The formation energy is relative to fcc Ca, fcc Al, fcc Ir and O₂ molecules.", "Our list of phases has no other structure of this formula, so none was compared.", "Without a U, r²SCAN can turn an insulating oxide or halide with moments into a metal.", "The magnetic orders were compared without spin–orbit coupling, which is strong on Ir, and can change which is lowest.", "r²SCAN can give a metal moments that are too large, or that the real one lacks, and can choose the wrong order."], "caution": "Some of these results are doubtful; see the notes after them.", "values": {"formation_energy_eV_per_atom": -1.95, "energy_above_hull_meV_per_atom": 70, "cohesive_energy_eV_per_atom": 5.27, "band_gap_eV": 0.0, "states_at_fermi_level_per_eV_per_atom": 0.22, "unenhanced_sommerfeld_coefficient_mJ_per_K2_per_mol_of_atoms": 0.53, "density_g_per_cm3": 5.41, "volume_Å3_per_atom": 12.11, "magnetic_order": "antiferromagnetic", "kind_of_order_is_decided_in_this_method": false, "net_moment_μB_per_formula_unit": 0.0, "formation_energy_with_spin_orbit_eV_per_atom": -1.963, "band_gap_with_spin_orbit_eV": 0.0, "states_at_fermi_level_with_spin_orbit_per_eV_per_atom": 0.28, "dimensions_of_bonding": 3, "is_polar": false, "nearest_neighbours_Å": {"Al–O": 1.89, "Ir–O": 1.9, "Ca–O": 2.36}, "neighbours": {"Ca": "6 O at 2.36 Å [CaO₆ octahedron, angles 85 to 95°]", "Al": "6 O at 1.89 Å [AlO₆ octahedron, angles 81 to 94°]", "Ir": "6 O at 1.90 Å [IrO₆ octahedron, angles 80 to 94°]", "O": "1 Al at 1.89 Å, 1 Ir at 1.90 Å (Al–O–Ir 99°) and 1 Ca at 2.36 Å"}, "shortest_distances_of_other_pairs_Å": {"Al–Ir": 2.89, "Ca–Al": 3.83, "Ca–Ir": 3.83}, "lowest_mixture_of_other_formulas": [{"formula": "AlIrO4", "space_group": "I4_1md", "share_of_atoms": 0.444, "formation_energy_eV_per_atom": -1.879, "structure_is_from": "Alexandria"}, {"formula": "Ca3IrO6", "space_group": "R-3", "share_of_atoms": 0.37, "formation_energy_eV_per_atom": -2.364, "structure_is_from": "OQMD"}, {"formula": "O2", "space_group": "C2/m", "share_of_atoms": 0.093, "formation_energy_eV_per_atom": -0.028, "structure_is_from": "the Materials Project"}, {"formula": "Al2O3", "space_group": "R-3c", "share_of_atoms": 0.093, "formation_energy_eV_per_atom": -3.308, "structure_is_from": "the Materials Project"}], "energy_above_that_mixture_meV_per_atom": 70}, "structure": {"cell": {"a": 4.999, "c": 10.068}, "sites": [["Ca", "2b", 0, 0, 0], ["Al", "2c", "1/3", "2/3", 0.25], ["Ir", "2d", "2/3", "1/3", 0.25], ["O", "12i", 0.001, 0.3687, 0.1475]], "relaxed_in": "r²SCAN", "before_relaxation": {"source": "a calculated one from the Alexandria database", "space_group": "P-31c", "cell": {"a": 5.059, "c": 10.173}, "sites": [["Ca", "2b", 0, 0, 0], ["Al", "2c", "1/3", "2/3", 0.25], ["Ir", "2d", "2/3", "1/3", 0.25], ["O", "12i", 0.0025, 0.3664, 0.1483]]}}, "notes_on_the_results": {"notes": ["The states at the Fermi level are averaged over about 0.1 eV. Its bands overlap so little that this average may be what gives it most of them, so they and the Sommerfeld coefficient are only rough.", "Through its 6 O, Ca shares corners with 6 Al and 6 Ir. Through its 6 O, Al shares edges with 3 Ir, and corners with 6 Ca. Through its 6 O, Ir shares edges with 3 Al, and corners with 6 Ca.", "The magnetic order is undecided, since the states that were compared may fill their orbitals differently.", "In its magnetic order, a distortion strains the crystal by up to 0.5% and shifts atoms by up to 0.02 Å, which is averaged out in the structure that is given.", "Any gap is under 0.05 eV, as the valence and conduction bands touch or nearly do.", "With spin–orbit coupling it has no gap, as the valence and conduction bands overlap by at least 0.07 eV. Without it there is none, as they touch.", "The spins' common axis was held where it started, and another may be lower in energy.", "With spin–orbit coupling, Ir's spin density can point many ways within each atom, and r²SCAN has no unique form for that. The run with it takes the locally collinear form, which follows the spin's direction at each point. The gap and Ir's spin can depend strongly on that choice, and on the code. The projected form, which is our DFT code's default and takes only the spin along one axis, tends to give narrower gaps, and the multicollinear form wider ones. None is known to be the most accurate. We haven't tested this form's energies or densities of states against another code."]}, "run_times": {"relaxation_and_ground_state": ["The learned potential PET-MAD, first guess at the structure, which DFT may not use (18 atoms): 13 s on 4 vCPUs (AMD EPYC).", "Our DFT code, r²SCAN single point, 5 runs (18 atoms): from 10 s (48 k-points, spin-polarised) to 25 s (150 k-points, spin-polarised, light settings) on 4 vCPUs (AMD EPYC), summing to 77 s.", "Our DFT code, r²SCAN single point, 10 runs (spin-polarised): from 8 s (18 atoms, 108 k-points, light settings) to 48 s (36 atoms, 224 k-points) on 16 vCPUs (AMD EPYC), summing to 3.5 min.", "Our DFT code, r²SCAN relaxation, 4 runs (spin-polarised): from 16 s (18 atoms, 256 k-points, 6 steps) to 47 s (36 atoms, 90 k-points, 6 steps) on 16 vCPUs (AMD EPYC), summing to 2.0 min.", "Our DFT code, r²SCAN single point with band energies, 3 runs (36 atoms, 224 k-points, spin-polarised): from 65 s (bands at 40 k-points) to 70 s (bands at 25 k-points) on 16 vCPUs (AMD EPYC), summing to 3.4 min.", "Our DFT code, r²SCAN single point with band energies (36 atoms, 54 k-points, bands at 15 k-points, with the density of states on a finer mesh, spin-polarised): 2.1 min on 16 vCPUs (Intel Xeon).", "Our DFT code, r²SCAN+SOC single point with band energies (36 atoms, 54 k-points, bands at 15 k-points, with a search for the band edges over many further k-points, with the density of states on a finer mesh): 29 min on 16 vCPUs (Intel Xeon).", "Together these used 11 vCPU-hours."]}}